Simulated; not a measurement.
{"formula": "Ag2Au3Ge", "space_group": "P2_1/m", "property": "optical response and colour of a metal", "method": {"name": "r²SCAN", "program": "dft", "known_error": "In our tests on 21 metals, its reflectance near 633 nm missed the measured one by 4 percentage points in the median, but by 19 to 28 in copper, TiN and AuAl₂, and in an earlier test by 38 in VN."}, "notes": ["The spectrum is that of independent particles, without local fields or spin–orbit coupling. The free electrons' damping isn't calculated, but taken as 0.1 eV. The transitions between bands are smeared by 0.1 eV, and their lifetimes, which would smooth peaks and dips, are left out.", "A reflectance is a flat surface's at normal incidence, and the colour is that of its mirror reflection in daylight. They and ε are means over polarisations. The film is free-standing and has that mean ε, and the sunlight is AM1.5G. The sphere is far smaller than the wavelength, and a value for a range is a mean over photon energy.", "r²SCAN puts the filled d bands of Ag and Au too high, so any transitions from them begin too low, in a true metal by some tenths of an eV.", "The lowest plasmon is taken as the first energy at which ε₁ rises through zero with an ε₂ under 2, or under 5 if that zero is sharp."], "values": {"unscreened_plasma_energy_of_free_electrons_eV": 5.39, "least_unscreened_plasma_energy_over_polarisations_eV": 4.42, "polarisation_of_plasmon_and_onset": "in the direction in which the crystal conducts best", "lowest_plasmon_eV": null, "interband_onset_eV": null, "reflectance_percent": {"450 nm": 66, "550 nm": 67, "633 nm": 67, "650 nm": 67}, "permittivity_at_633_nm": {"ε1": -11, "ε2": 28}, "interband_ε2": {"0.5 eV": 83, "0.75 eV": 43, "1 eV": 34, "1.25 eV": 31, "1.5 eV": 30, "2 eV": 26, "3 eV": 10, "5 eV": 5.1}, "plasmonic_quality_−ε1/ε2_at_633_nm": 0.4, "colour_CIELAB": {"L*": 86, "a*": 0, "b*": 1, "C*": 1}, "sunlight_absorbed_by_an_opaque_piece_percent": 31, "daylight_through_a_10_nm_film_percent": 18, "width_of_hyperbolic_range_eV": 0.0, "absorption_of_a_small_sphere_in_water_um2_per_um3": {"400 to 700 nm": 14, "700 to 1350 nm": 4.0}, "mean_interband_ε2_from_800_to_2500_nm": 40}, "structure": {"cell": {"a": 5.777, "b": 4.588, "c": 7.984, "beta": 90.89}, "sites": [["Ag", "2e", 0.1262, 0.25, 0.4406], ["Ag", "2e", 0.8732, 0.25, 0.1065], ["Au", "2e", 0.3616, 0.25, 0.0778], ["Au", "2e", 0.6248, 0.25, 0.4143], ["Au", "2e", 0.8784, 0.25, 0.7585], ["Ge", "2e", 0.4168, 0.25, 0.7513]], "relaxed_in": "r²SCAN", "starting_structure": "a calculated one from the Alexandria database"}, "ground_state": {"method": "r²SCAN", "program": "dft", "energy_above_hull_meV_per_atom": 78, "magnetic_order": "none"}, "notes_on_the_results": {"notes": ["The free electrons' plasma energy is 5.39 eV (6.2 along b, 5.4 at 3° from c and 4.4 nearly perpendicular to the bc plane). The plasmon is given for light polarised in the direction in which the crystal conducts best. That polarisation's ε₁ first rises through zero at 7.87 eV, but with an ε₂ of 3.1 that is too damped to count as a plasmon. With such a loss a zero counts only if its width is under a fifth of its energy, and this one's width is more than that energy. That polarisation has no plasmon up to 22 eV.", "For light polarised in the direction in which the crystal conducts best, the ε₂ of the transitions between bands is already over 1 at 0.3 eV, the lowest energy that is looked at, so no onset is given.", "At 633 nm, depending on the polarisation, the reflectance runs from 66 to 68%, a contrast of 2 points.", "The absorption of a small sphere of it in water has no strong, clear peak between 0.5 and 5 eV, but rises to 89 μm² per μm³ by 5 eV. The sphere's plasmon needs ε₁ near −3.5 and a small ε₂.", "From 1.07 eV to 1.80 eV, ε₁ is negative for one polarisation and positive for another, and that is the widest of several such stretches. But to count as hyperbolic it has to be larger in size than ε₂ in both, and no such range is 0.05 eV wide. Within that stretch it comes nearest at 1.40 eV, where ε is −16 + 29i along b and 4.0 + 33i nearly perpendicular to the bc plane."]}, "run_times": {"this_property": ["r²SCAN single point with independent-particle optics (12 atoms, 280 k-points, 140-point k-mesh for the optics, 174 bands, k·p interpolation between the k-points): 49 s on 16 vCPUs (AMD EPYC)."]}}